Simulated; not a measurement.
{"formula": "Y3ScZn", "space_group": "Cmcm", "property": "Bader charges", "method": {"name": "r²SCAN, with Bader's analysis of the density", "program": "our DFT code", "known_error": "In our tests on over 100 crystals, our DFT code's and VASP's mean charges of an element differed by 0.01 e in the median, and by about 0.3 e at most, in perchlorates, where our DFT code's match a calculation with all the electrons."}, "notes": ["A Bader charge is not an oxidation state: in a salt it's usually smaller, and in an alloy it also counts how the atoms share the space.", "Our own script averages the atoms' charges, and gives any maximum of the density on a bond between two like atoms of a non-metal or metalloid to those atoms.", "Electrons between the atoms, as in an electride, count as an atom's unless the density has a maximum there."], "caution": "Some of these results are doubtful; see the notes after them.", "values": {"mean_charges_e": {"Y": null, "Sc": 0.07, "Zn": -1.68}, "mean_basin_volumes_Å3": {"Y": 24.9, "Sc": 26.1, "Zn": 31.1}, "electrons_outside_the_atoms_per_formula_unit": null}, "structure": {"cell": {"a": 3.569, "b": 28.584, "c": 5.325}, "sites": [["Y", "4c", 0, 0.0449, 0.25], ["Y", "4c", 0, 0.6636, 0.25], ["Y", "4c", 0, 0.8729, 0.25], ["Sc", "4c", 0, 0.2665, 0.25], ["Zn", "4c", 0, 0.4587, 0.25]], "relaxed_in": "r²SCAN", "starting_structure": "a calculated one from the Alexandria database"}, "ground_state": {"method": "r²SCAN", "program": "our DFT code", "energy_above_hull_meV_per_atom": 59, "magnetic_order": "antiferromagnetic"}, "notes_on_the_results": {"notes": ["The density has maxima away from the nuclei, whose 0.46 electrons per formula unit belong to no atom.", "Some are so faint that a small change of the density could remove them. Y has +0.69 e with them and about +0.56 without, so its charge is not settled.", "The basins leave out 3% of the cell, where the density is under 0.001 electrons per bohr³ or belongs to no atom.", "The remaining notes are on the crystal's structure and ground state.", "DFT often gives a metal weak moments that the real one lacks, so this one's may not be real.", "In its magnetic order, a distortion shifts atoms by up to 0.02 Å, which is averaged out in the structure that is given."]}, "run_times": {"this_property": ["Our DFT code, r²SCAN single point with Bader charges, 2 runs (20 atoms, 225 k-points, spin-polarised): 2.4 to 4.2 min each on 16 vCPUs (AMD EPYC)."]}}